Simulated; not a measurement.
{"series": "The ions of ScCl₃₋ₙ(OEt)ₙ, in the gas", "what_changes": "the number of Cl ligands that OEt replaces, n", "about": "These values are gathered from the members' own records, and the series may have further members that aren't given here. A pair of members is compared in the methods that have both. The methods disagree on it if two put it in opposite orders, each by more than any stated margin, and it's otherwise too close to tell if one is within that margin. Signs are counted likewise. A percentage is null where the mean size is within the margin. Agreement between methods doesn't show that they're right.", "quantities": [{"quantity": "the vertical ionisation energy, in eV", "methods_and_checks": ["Single points in PySCF, in a triple-zeta basis with diffuse functions (quadruple zeta for CCSD(T)), on ωB97X-D3(BJ) structures, with a shared spin–orbit shift and, unless the value is vertical, zero-point energy. A member may never have been made. The check that follows covers only the members that are marked as within it. On 24 measured vertical ionisation energies of transition metals' compounds (d⁰ and d¹⁰ halides and oxides, metallocenes and two carbonyls), ωB97M-V is off by a mean of 0.22 eV (2.3%), which passes the limit of 5% that was set beforehand, as do its trends."], "members": [{"member": "ScCl3", "ωB97M-V": 11.67, "PBE0-D3(BJ)": 11.17, "r²SCAN-D4": 10.9, "B2GP-PLYP-D3(BJ)": 11.5, "CCSD(T)": 11.76}, {"member": "ScCl2(OEt)", "ωB97M-V": 10.67, "PBE0-D3(BJ)": 10.21, "r²SCAN-D4": 9.87, "B2GP-PLYP-D3(BJ)": 10.83, "CCSD(T)": 10.87}, {"member": "Sc(OEt)3", "ωB97M-V": 9.32, "PBE0-D3(BJ)": 8.69, "r²SCAN-D4": 8.26, "B2GP-PLYP-D3(BJ)": 9.45}], "agreement": {"margin": 0.05, "all methods": {"on_each_member's_sign": {"agree": 3, "disagree": 0}, "on_each_pair's_order": {"agree": 3, "disagree": 0}}, "PBE0-D3(BJ) against ωB97M-V": {"on_each_member's_sign": {"agree": 3, "disagree": 0}, "on_each_pair's_order": {"agree": 3, "disagree": 0}, "mean_difference": -0.53, "mean_absolute_difference_as_percent_of_the_mean_size": 5.0, "mean_absolute_difference_in_changes_between_members_as_percent_of_their_mean_size": 7.2}, "r²SCAN-D4 against ωB97M-V": {"on_each_member's_sign": {"agree": 3, "disagree": 0}, "on_each_pair's_order": {"agree": 3, "disagree": 0}, "mean_difference": -0.877, "mean_absolute_difference_as_percent_of_the_mean_size": 8.3, "mean_absolute_difference_in_changes_between_members_as_percent_of_their_mean_size": 12.3}, "B2GP-PLYP-D3(BJ) against ωB97M-V": {"on_each_member's_sign": {"agree": 3, "disagree": 0}, "on_each_pair's_order": {"agree": 3, "disagree": 0}, "mean_difference": 0.04, "mean_absolute_difference_as_percent_of_the_mean_size": 1.5, "mean_absolute_difference_in_changes_between_members_as_percent_of_their_mean_size": 14.0}, "CCSD(T) against ωB97M-V": {"on_each_member's_sign": {"agree": 2, "disagree": 0}, "on_each_pair's_order": {"agree": 1, "disagree": 0}, "mean_difference": 0.145, "mean_absolute_difference_as_percent_of_the_mean_size": 1.3, "mean_absolute_difference_in_changes_between_members_as_percent_of_their_mean_size": 11.0}}}, {"quantity": "the adiabatic ionisation energy, in eV", "methods_and_checks": ["Single points in PySCF, in a triple-zeta basis with diffuse functions (quadruple zeta for CCSD(T)), on ωB97X-D3(BJ) structures, with a shared spin–orbit shift and, unless the value is vertical, zero-point energy. A member may never have been made. Each ion has the lowest form that any start reached. Other isomers weren't searched for, and may lie lower. The check that follows covers only the members that are marked as within it. On 23 measured adiabatic ionisation energies of transition metals' compounds (small oxides, carbonyls, Cp compounds and three monofluorides), ωB97M-V is off by a mean of 0.22 eV (2.9%), which passes the limit of 5% that was set beforehand, as do its trends."], "members": [{"member": "ScCl3", "ωB97M-V": 10.93, "PBE0-D3(BJ)": 10.73, "r²SCAN-D4": 10.65, "B2GP-PLYP-D3(BJ)": 10.95, "CCSD(T)": 11.06}, {"member": "ScCl2(OEt)", "ωB97M-V": 9.84, "PBE0-D3(BJ)": 9.65, "r²SCAN-D4": 9.5, "B2GP-PLYP-D3(BJ)": 10.01, "CCSD(T)": 10.07}, {"member": "Sc(OEt)3", "ωB97M-V": 8.69, "PBE0-D3(BJ)": 8.49, "r²SCAN-D4": 8.3, "B2GP-PLYP-D3(BJ)": 8.81}], "agreement": {"margin": 0.05, "all methods": {"on_each_member's_sign": {"agree": 3, "disagree": 0}, "on_each_pair's_order": {"agree": 3, "disagree": 0}}, "PBE0-D3(BJ) against ωB97M-V": {"on_each_member's_sign": {"agree": 3, "disagree": 0}, "on_each_pair's_order": {"agree": 3, "disagree": 0}, "mean_difference": -0.197, "mean_absolute_difference_as_percent_of_the_mean_size": 2.0, "mean_absolute_difference_in_changes_between_members_as_percent_of_their_mean_size": 0.4}, "r²SCAN-D4 against ωB97M-V": {"on_each_member's_sign": {"agree": 3, "disagree": 0}, "on_each_pair's_order": {"agree": 3, "disagree": 0}, "mean_difference": -0.337, "mean_absolute_difference_as_percent_of_the_mean_size": 3.4, "mean_absolute_difference_in_changes_between_members_as_percent_of_their_mean_size": 4.9}, "B2GP-PLYP-D3(BJ) against ωB97M-V": {"on_each_member's_sign": {"agree": 3, "disagree": 0}, "on_each_pair's_order": {"agree": 3, "disagree": 0}, "mean_difference": 0.103, "mean_absolute_difference_as_percent_of_the_mean_size": 1.1, "mean_absolute_difference_in_changes_between_members_as_percent_of_their_mean_size": 6.7}, "CCSD(T) against ωB97M-V": {"on_each_member's_sign": {"agree": 2, "disagree": 0}, "on_each_pair's_order": {"agree": 1, "disagree": 0}, "mean_difference": 0.18, "mean_absolute_difference_as_percent_of_the_mean_size": 1.7, "mean_absolute_difference_in_changes_between_members_as_percent_of_their_mean_size": 9.2}}}, {"quantity": "the adiabatic electron affinity, in eV", "methods_and_checks": ["Single points in PySCF, in a triple-zeta basis with diffuse functions (quadruple zeta for CCSD(T)), on ωB97X-D3(BJ) structures, with a shared spin–orbit shift and, unless the value is vertical, zero-point energy. A member may never have been made. Each ion has the lowest form that any start reached. Other isomers weren't searched for, and may lie lower. The check that follows covers only the members that are marked as within it. On 36 measured adiabatic electron affinities of transition metals' compounds (mostly oxides and carbonyls, with only two halides), ωB97M-V is off by a mean of 0.20 eV (9.8%), which passes the limit of 12% that was set beforehand, as do its trends."], "members": [{"member": "ScCl3", "ωB97M-V": 1.92, "PBE0-D3(BJ)": 1.86, "r²SCAN-D4": 1.83, "B2GP-PLYP-D3(BJ)": 1.79, "CCSD(T)": 1.75}, {"member": "ScCl2(OEt)", "ωB97M-V": 1.24, "PBE0-D3(BJ)": 1.23, "r²SCAN-D4": 1.25, "B2GP-PLYP-D3(BJ)": 1.12, "CCSD(T)": 1.1}, {"member": "Sc(OEt)3", "ωB97M-V": 0.18, "PBE0-D3(BJ)": 0.33, "r²SCAN-D4": 0.4, "B2GP-PLYP-D3(BJ)": 0.2}], "agreement": {"margin": 0.05, "all methods": {"on_each_member's_sign": {"agree": 3, "disagree": 0}, "on_each_pair's_order": {"agree": 3, "disagree": 0}}, "PBE0-D3(BJ) against ωB97M-V": {"on_each_member's_sign": {"agree": 3, "disagree": 0}, "on_each_pair's_order": {"agree": 3, "disagree": 0}, "mean_difference": 0.0267, "mean_absolute_difference_as_percent_of_the_mean_size": 6.6, "mean_absolute_difference_in_changes_between_members_as_percent_of_their_mean_size": 12.1}, "r²SCAN-D4 against ωB97M-V": {"on_each_member's_sign": {"agree": 3, "disagree": 0}, "on_each_pair's_order": {"agree": 3, "disagree": 0}, "mean_difference": 0.0467, "mean_absolute_difference_as_percent_of_the_mean_size": 9.6, "mean_absolute_difference_in_changes_between_members_as_percent_of_their_mean_size": 17.8}, "B2GP-PLYP-D3(BJ) against ωB97M-V": {"on_each_member's_sign": {"agree": 3, "disagree": 0}, "on_each_pair's_order": {"agree": 3, "disagree": 0}, "mean_difference": -0.0767, "mean_absolute_difference_as_percent_of_the_mean_size": 8.1, "mean_absolute_difference_in_changes_between_members_as_percent_of_their_mean_size": 8.6}, "CCSD(T) against ωB97M-V": {"on_each_member's_sign": {"agree": 2, "disagree": 0}, "on_each_pair's_order": {"agree": 1, "disagree": 0}, "mean_difference": -0.155, "mean_absolute_difference_as_percent_of_the_mean_size": 9.8, "mean_absolute_difference_in_changes_between_members_as_percent_of_their_mean_size": 4.4}}}, {"quantity": "the peak of the total cross section for ionisation by electrons, in Å²", "methods_and_checks": ["The binary-encounter-Bethe (BEB) model, on PySCF's Hartree–Fock orbitals with its threshold moved to DFT's ionisation energy, or on G₀W₀'s levels from ωB97X-D3(BJ). Both have core potentials beyond Ne. On 1 measured peak cross section of a transition metal's compound, BEB on Hartree–Fock's levels is off by 0.30 Å² (2.0%), but that is too few to judge."], "members": [{"member": "ScCl3", "BEB on Hartree–Fock's levels": 12.2, "BEB on G₀W₀'s levels": 13.6}, {"member": "ScCl2(OEt)", "BEB on Hartree–Fock's levels": 15.9, "BEB on G₀W₀'s levels": 17.9}, {"member": "Sc(OEt)3", "BEB on Hartree–Fock's levels": 23.9, "BEB on G₀W₀'s levels": 27.5}], "agreement": {"BEB on G₀W₀'s levels against BEB on Hartree–Fock's levels": {"on_each_member's_sign": {"agree": 3, "disagree": 0}, "on_each_pair's_order": {"agree": 3, "disagree": 0}, "mean_difference": 2.33, "mean_absolute_difference_as_percent_of_the_mean_size": 13.5, "mean_absolute_difference_in_changes_between_members_as_percent_of_their_mean_size": 18.8}}}, {"quantity": "the mean static electronic polarisability, in Å³", "methods_and_checks": ["ωB97M-V without its VV10 term, in PySCF, with all electrons in x2c-TZVPPall and diffuse functions. The polarisability is the electronic part alone, from the dipole in small static fields. The check that follows covers only the members that are marked as within it. On 16 measured polarisabilities (of hydrides, halides, three metallocenes and OsO4), ωB97M-V is off by a mean of 0.31 Å³ (3.6%), which passes the limit of 6% that was set beforehand, as do its trends."], "members": [{"member": "ScCl3", "ωB97M-V": 11.2}, {"member": "ScCl2(OEt)", "ωB97M-V": 13.7}, {"member": "Sc(OEt)3", "ωB97M-V": 18.8}]}]}